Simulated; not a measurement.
{"material": "an amorphous solid of 71.0% B₂O₃, 20.0% BaO, 9.0% Al₂O₃ by moles", "nominal_atomic_percent": {"Al": 4.09, "B": 32.27, "Ba": 4.55, "O": 59.09}, "how_its_cells_were_made": "The learned potential PET-MAD-S 1.6 cooled 6 melts of about 99 atoms (starting temperature 2700 to 3200 K) at 73 to 88 K/ps, with its pressure corrected to DFT's, to 45% of their starting temperature, and then to 300 K in a few ps. VASP, in r²SCAN+rVV10 without spin, then relaxed each glass's atoms and volume at 0 K. Springs kept the hot anions from pairing. So fast a quench leaves more disorder than a real glass has, and the composition may really crystallise or unmix.", "cell": "Number 3 of 6. One cell's values scatter about the glass's.", "atoms_in_the_cell": {"Al": 4, "B": 32, "Ba": 5, "O": 59}, "structure": {"method": "A learned potential's quench, last relaxed in r²SCAN+rVV10 by our DFT code.", "cubic_cell_side_angstrom": 11.049, "positions_angstrom": {"Al": [[9.31, 3.13, 4.6], [8.23, 9.5, 8.69], [2.23, 10.21, 9.12], [6.95, 11.01, 11.04]], "B": [[1.06, 3.57, 5.1], [1.86, 1.72, 0.5], [1.78, 9.83, 6.46], [7.09, 1.77, 5.47], [7.47, 9.76, 2.24], [4.96, 7.28, 7.37], [9.61, 7.12, 8.91], [10.81, 9.22, 9.57], [4.95, 2.72, 4.76], [2.27, 4.04, 0.87], [6.52, 4.38, 1.28], [3.25, 6.04, 8.91], [4.29, 5.17, 1.66], [8.47, 5.72, 0.96], [4.3, 7.68, 4.93], [9.02, 8.15, 1.31], [4.45, 10.97, 10.51], [6.32, 9.31, 4.44], [10.69, 4.89, 8.8], [1.15, 10.57, 4.84], [0.4, 3.43, 10.62], [7.64, 4.54, 8.41], [1.79, 4.36, 7.62], [3.81, 7.29, 2.67], [8.64, 3.6, 2.05], [2.91, 3.95, 5.0], [4.75, 1.82, 8.78], [7.32, 6.8, 7.63], [7.25, 10.54, 6.25], [2.42, 1.93, 8.17], [7.04, 2.4, 9.45], [8.27, 5.11, 6.14]], "Ba": [[10.48, 0.34, 1.65], [5.28, 7.8, 10.77], [10.19, 1.41, 7.66], [1.12, 7.27, 0.68], [3.63, 10.86, 2.85]], "O": [[0.82, 0.05, 3.71], [7.1, 5.56, 0.82], [3.74, 9.96, 9.94], [6.64, 10.0, 3.3], [3.49, 7.09, 4.01], [7.69, 3.62, 9.44], [8.5, 7.73, 8.36], [10.93, 3.05, 5.33], [6.24, 7.74, 7.52], [1.07, 4.41, 0.28], [4.35, 1.71, 4.21], [9.24, 4.69, 1.44], [8.26, 4.18, 7.22], [2.93, 5.02, 1.56], [5.17, 4.23, 1.21], [7.85, 6.38, 6.39], [2.73, 2.78, 0.78], [7.04, 5.75, 8.58], [2.81, 6.38, 10.11], [2.06, 0.49, 0.86], [2.93, 4.97, 8.12], [7.12, 9.38, 5.53], [9.84, 10.08, 9.19], [7.8, 8.46, 1.93], [8.46, 1.86, 5.45], [2.29, 9.74, 5.15], [1.56, 2.96, 7.93], [4.22, 3.93, 5.1], [1.91, 4.33, 6.0], [6.0, 2.29, 8.53], [0.56, 5.1, 7.86], [1.98, 3.48, 4.06], [5.27, 10.73, 0.53], [7.28, 3.4, 1.84], [0.94, 9.58, 10.11], [6.3, 2.82, 5.11], [2.23, 9.35, 7.59], [10.11, 8.89, 1.33], [3.32, 8.22, 1.86], [4.74, 6.34, 2.16], [4.36, 6.82, 8.49], [4.49, 1.19, 9.97], [8.73, 4.72, 4.94], [9.08, 6.89, 0.68], [7.47, 1.43, 10.27], [3.76, 2.08, 7.89], [9.35, 2.8, 2.87], [7.13, 9.64, 9.99], [8.04, 10.58, 7.35], [1.85, 0.8, 8.65], [4.24, 7.3, 6.22], [9.67, 5.77, 9.01], [6.52, 0.58, 5.85], [0.61, 2.12, 10.94], [10.63, 3.74, 9.59], [5.13, 8.66, 4.39], [7.86, 10.81, 1.47], [0.63, 10.65, 6.19], [10.64, 7.84, 9.43]]}}, "density": {"method": "The volume that VASP's r²SCAN+rVV10 gave after the learned potential's quench.", "known_error": "It was 4% from the measured density (root mean square) in 45 oxide glasses and dense films.", "g_per_cm3": 2.57}, "thermal_conductivity": {"method": "Calculated by the harmonic theory of Allen and Feldman, in r²SCAN+rVV10 without spin, by our plane-wave PAW DFT code. That relaxed the cell's atoms again at its volume, to 0.003 eV/Å, and found its force constants by perturbation theory, at 500 eV and Γ. They were interpolated to 4×4×4 wavevectors, with the long-ranged forces of the Born charges. A mode's diffusivity sums its couplings to the others by the heat flux, and we gave that sum's delta function a Gaussian's standard deviation of 1.9 meV, which is four spacings of the lower half of the modes. The modes have Bose–Einstein statistics, and the structure is frozen at every temperature. Anharmonicity, the long free paths of sound waves, any electrons' heat and a film's interfaces are left out.", "known_error": "It usually reads low, and it failed its check on films. For about 55 bulk oxide glasses at room temperature, it gave a median 0.8 of the measured value, and 0.65 to 1.1 for eight in ten. About a quarter of those were measured as diffusivities, which we multiplied by our own heat capacities. For 19 oxide and nitride films the median was 0.8 too, but that range was 0.5 to 1.6, and it predicted the changes between one laboratory's films no better than assuming none. In–Zn and In–Ga–Zn oxides read 0.45 to 0.75, and no oxide of Hf or Zr could be checked. Other temperatures are nearly unchecked, and the cold values can be much lower still, as Si₃N₄'s was at 100 K.", "at_300_k_w_per_m_k": 0.483, "along_x_y_and_z_at_300_k_w_per_m_k": [0.549, 0.48, 0.421], "by_temperature_w_per_m_k": {"100 K": 0.28, "150 K": 0.347, "200 K": 0.401, "250 K": 0.445, "300 K": 0.483, "400 K": 0.544, "500 K": 0.59, "600 K": 0.625}}, "dielectric_response": {"method": "Perturbation theory in r²SCAN+rVV10 by our DFT code, on a shifted 2×2×2 mesh, with the ions' part from the harmonic modes at Γ. One soft mode can dominate that part in a cell.", "known_error": "These weren't themselves checked against measurements. In 356 oxide cells both constants were a median 2% above those of a method in VASP, whose static constant erred by about 25% against measured oxides. That one was 1.6 to 1.8 times too high for five of nine films with much La or Zr, and only 0.4 to 0.6 of the four highest measured constants, those of Nb₂O₅, SrTa₂O₆, LaLuO₃ and a bismuth borate.", "electronic_dielectric_constant": 2.32, "static_dielectric_constant": 5.42, "mean_born_charges_e": {"Al": 2.67, "B": 2.15, "Ba": 2.61, "O": -1.57}}, "run_times": ["r²SCAN+rVV10 relaxation, perturbation theory with a field and Allen–Feldman sums in our DFT code (100 atoms): 329 s on 16 vCPUs (AMD EPYC)."]}